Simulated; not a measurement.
{"pair": "Ni–Ag", "atomic_numbers": [28, 47], "series": ["Short-range repulsion between Ni and another atom", "Short-range repulsion between Ag and another atom"], "about": "The energy of two neutral atoms as they're pushed together, over that of the separate atoms in the same method. It sets how an ion scatters and slows in plasma etching, sputtering and implantation. Each value is that of the lowest electronic state found with the nuclei at rest. A real collision can be too fast to stay in that state, and can eject electrons, and in a solid the neighbours change the last few eV.", "method": "All-electron calculations in PySCF, spin-unrestricted, with scalar relativity (spin-free X2C), Gaussian nuclei, density fitting and no spin–orbit coupling. The basis is Dyall's uncontracted all-electron triple-zeta one, to which we added even-tempered diffuse functions, and d and f functions in its gaps. It has no counterpoise correction. Of the functionals, r²SCAN is the main one, and only ωB97M-V has a term for dispersion.", "search": "At each distance r²SCAN searched the spins and the numbers of filled σ, π, δ and φ orbitals, in the like double-zeta basis, with real orbitals and the symmetry C2v. It moved one electron at a time, tried the neighbouring distances' configurations and orbitals, and tried opposite spins on the two atoms. The other methods ranked up to twelve of its configurations within 2 eV of its lowest, in that basis. Its own lowest few and each of theirs were then run in the triple-zeta basis, where each method gives its lowest. They all start from r²SCAN's orbitals, so they can miss a state that it puts higher or lacks, as where Hartree–Fock would part the two spins further, or slide into another of the same symmetry. No solution's stability was tested, so one may be a saddle point, and too high. For each free atom, up to eight within 2 eV were run in every method. A d-block atom was also run from every high-spin filling of its s and d orbitals, and of their hybrids. Under about 100 eV, Hartree–Fock then made a like search of its own for the pair, and gives the lower of its two results. MP2 and CCSD(T) weren't run on that search's states.", "correlated_methods": "CCSD(T) is unrestricted MP2 in the triple-zeta basis, plus the difference between CCSD(T) and MP2 in the double-zeta one, without its highest empty orbitals. For the pair it's the lowest over the configurations that are lowest in r²SCAN, ωB97M-V or MP2. A run with an amplitude over 0.6 has broken down, and isn't counted, for the pair or for an atom. CCSD(T) also needs the same Hartree–Fock determinant in both bases. So under 100 eV it isn't given where a jump in the difference between their MP2 correlation energies suggests otherwise, as at about 0.2% of points. MP2 and CCSD(T) correlate the outer 21 of the 75 electrons, and are given only at distances where a gap still lies between those and the rest. In MP2 tests of four heavy pairs that freeze shallow shells, that raised the repulsion by up to 4% at 20 to 110 eV, and by up to 16% at a few eV.", "formulas": "ZBL, Kr–C and Molière aren't calculations of this pair. They're the general screened Coulomb formulas that simulators of sputtering and implantation use, with the last two on Firsov's screening length, as in SDTrimSP's manual (Mutzke et al., report IPP 2019-02).", "numerical_checks": "A sample of 89 pairs was searched again, about twice as widely. Atoms with open d shells are the hardest to search, and there is one such atom in 39 of those pairs, and two in 14. Of the sample's 1845 distances, the second search was over 0.05 eV lower at 5 (at worst by 0.08 eV, for Mg–La at 2.2 Å, or 4% of its energy of 2.11 eV), and the first at 4 (at worst by 0.12 eV, for Br–Zr at 2 Å, or 7.1% of its energy of -1.67 eV). At 24 test geometries of 12 pairs, a much finer grid, exact integrals on the same density, and dropping fewer nearly dependent functions each moved r²SCAN's repulsion by at most 0.004 eV, and at most 0.7%.", "lab_check": "This sort of pair hasn't been checked against measurements, which we have only for pairs of noble gases. Pairs of noble gases missed our check against 26 curves of 14 pairs, which were fitted to the scattering of fast beams between 1954 and 1974, and mostly come from one review (Leonas, Sov. Phys. Usp. 15, 266 (1973)). At the middles of those curves, from 0.4 to 78 eV, r²SCAN's closest approach is off by a mean 5.4% (the mark was 5%, the signed mean is +3.7% and the worst 13%), CCSD(T)'s by 5.4% and the ZBL formula's by 9.7%. In its changes between pairs, of a mean 0.61 Å, r²SCAN is off by 21% (the mark was a third), with the right sign in 219 of the 222 over 0.1 Å.", "doubts": ["Some of these results are doubtful; see the notes after them."], "free_atoms_in_r²SCAN": {"Ni": {"spin": 2, "highest_filled_level_eV": -5.01}, "Ag": {"spin": 1, "highest_filled_level_eV": -4.94}}, "energies_eV": [{"distance_Å": 0.3, "r²SCAN": 8319.9, "LDA": 8300.7, "PBE0": 8315.4, "ωB97M-V": 8320.0, "Hartree–Fock": 8326.6, "ZBL": 8457.8, "Kr–C": 8210.5, "Molière": 8610.2}, {"distance_Å": 0.35, "r²SCAN": 5593.1, "LDA": 5577.1, "PBE0": 5589.5, "ωB97M-V": 5593.2, "Hartree–Fock": 5598.6, "ZBL": 5693.8, "Kr–C": 5536.3, "Molière": 6058.9}, {"distance_Å": 0.4, "r²SCAN": 3881.8, "LDA": 3868.3, "PBE0": 3879.0, "ωB97M-V": 3882.4, "Hartree–Fock": 3886.1, "ZBL": 3965.6, "Kr–C": 3852.6, "Molière": 4399.6}, {"distance_Å": 0.45, "r²SCAN": 2791.1, "LDA": 2779.6, "PBE0": 2789.2, "ωB97M-V": 2792.2, "Hartree–Fock": 2796.4, "ZBL": 2838.2, "Kr–C": 2749.7, "Molière": 3267.4}, {"distance_Å": 0.5, "r²SCAN": 2035.4, "LDA": 2025.9, "PBE0": 2034.1, "ωB97M-V": 2036.5, "Hartree–Fock": 2041.7, "ZBL": 2077.1, "Kr–C": 2004.2, "Molière": 2467.1}, {"distance_Å": 0.6, "r²SCAN": 1061.9, "LDA": 1055.8, "PBE0": 1061.1, "ωB97M-V": 1063.0, "Hartree–Fock": 1065.0, "ZBL": 1171.8, "Kr–C": 1120.2, "Molière": 1456.6}, {"distance_Å": 0.7, "r²SCAN": 588.3, "LDA": 583.9, "PBE0": 588.0, "ωB97M-V": 589.5, "Hartree–Fock": 591.5, "ZBL": 696.7, "Kr–C": 659.8, "Molière": 888.1}, {"distance_Å": 0.8, "r²SCAN": 348.0, "LDA": 344.5, "PBE0": 348.1, "ωB97M-V": 349.2, "Hartree–Fock": 352.2, "ZBL": 430.6, "Kr–C": 404.1, "Molière": 553.6}, {"distance_Å": 0.9, "r²SCAN": 215.4, "LDA": 212.3, "PBE0": 215.8, "ωB97M-V": 216.6, "Hartree–Fock": 220.9, "MP2": 216.3, "CCSD(T)": 217.1, "ZBL": 274.3, "Kr–C": 254.7, "Molière": 350.7}, {"distance_Å": 1.0, "r²SCAN": 136.0, "LDA": 133.1, "PBE0": 136.5, "ωB97M-V": 137.2, "Hartree–Fock": 142.3, "MP2": 136.3, "CCSD(T)": 137.5, "ZBL": 179.2, "Kr–C": 164.2, "Molière": 225.0}, {"distance_Å": 1.1, "r²SCAN": 86.14, "LDA": 83.56, "PBE0": 86.85, "ωB97M-V": 87.4, "Hartree–Fock": 92.57, "MP2": 86.51, "CCSD(T)": 87.58, "ZBL": 119.6, "Kr–C": 107.6, "Molière": 145.8}, {"distance_Å": 1.2, "r²SCAN": 54.38, "LDA": 52.06, "PBE0": 55.21, "ωB97M-V": 55.71, "Hartree–Fock": 60.79, "MP2": 54.92, "CCSD(T)": 55.74, "ZBL": 81.34, "Kr–C": 71.39, "Molière": 95.29}, {"distance_Å": 1.3, "r²SCAN": 34.08, "LDA": 31.95, "PBE0": 34.97, "ωB97M-V": 35.45, "Hartree–Fock": 40.46, "MP2": 35.02, "CCSD(T)": 35.4, "ZBL": 56.29, "Kr–C": 47.86, "Molière": 62.71}, {"distance_Å": 1.4, "r²SCAN": 21.05, "LDA": 19.09, "PBE0": 21.84, "ωB97M-V": 22.3, "Hartree–Fock": 26.61, "MP2": 21.47, "CCSD(T)": 22.04, "ZBL": 39.57, "Kr–C": 32.34, "Molière": 41.52}, {"distance_Å": 1.5, "r²SCAN": 12.65, "LDA": 10.88, "PBE0": 13.31, "ωB97M-V": 13.71, "Hartree–Fock": 17.66, "MP2": 12.92, "CCSD(T)": 13.43, "ZBL": 28.22, "Kr–C": 22.0, "Molière": 27.62}, {"distance_Å": 1.6, "r²SCAN": 7.245, "LDA": 5.645, "PBE0": 7.793, "ωB97M-V": 8.124, "Hartree–Fock": 11.74, "MP2": 7.434, "CCSD(T)": 7.895, "ZBL": 20.4, "Kr–C": 15.04, "Molière": 18.46}, {"distance_Å": 1.8, "r²SCAN": 1.556, "LDA": 0.256, "PBE0": 1.932, "ωB97M-V": 2.133, "Hartree–Fock": 5.097, "MP2": 1.601, "CCSD(T)": 2.035, "ZBL": 11.04, "Kr–C": 7.128, "Molière": 8.342}, {"distance_Å": 2.0, "r²SCAN": -0.746, "LDA": -1.783, "PBE0": -0.502, "ωB97M-V": -0.42, "Hartree–Fock": 2.121, "MP2": -0.845, "ZBL": 6.21, "Kr–C": 3.423, "Molière": 3.816}, {"distance_Å": 2.2, "r²SCAN": -1.616, "LDA": -2.424, "PBE0": -1.466, "ωB97M-V": -1.435, "Hartree–Fock": 0.786, "MP2": -1.724, "CCSD(T)": -1.338, "ZBL": 3.606, "Kr–C": 1.661, "Molière": 1.763}], "closest_approach": {"about": "The turning point of a head-on collision with that energy in the centre-of-mass frame, by interpolating each method's energies.", "values": [{"energy_eV": 1, "distance_Å": {"r²SCAN": 1.835, "LDA": 1.757, "PBE0": 1.858, "ωB97M-V": 1.868, "Hartree–Fock": 2.154, "MP2": 1.835, "ZBL": 2.707, "Kr–C": 2.342, "Molière": 2.348}, "formulas'_errors_in_%_of_r²SCAN's_distance": {"ZBL": 47.6, "Kr–C": 27.7, "Molière": 28.0}, "of_the_methods_but_Hartree–Fock": {"spread_in_%_of_r²SCAN's_distance": 6.1, "against_ZBL": "all stop the atoms closer together"}}, {"energy_eV": 3, "distance_Å": {"r²SCAN": 1.729, "LDA": 1.675, "PBE0": 1.747, "ωB97M-V": 1.758, "Hartree–Fock": 1.923, "MP2": 1.733, "CCSD(T)": 1.752, "ZBL": 2.27, "Kr–C": 2.036, "Molière": 2.062}, "formulas'_errors_in_%_of_r²SCAN's_distance": {"ZBL": 31.3, "Kr–C": 17.8, "Molière": 19.2}, "of_the_methods_but_Hartree–Fock": {"spread_in_%_of_r²SCAN's_distance": 4.8, "against_ZBL": "all stop the atoms closer together"}}, {"energy_eV": 10, "distance_Å": {"r²SCAN": 1.544, "LDA": 1.514, "PBE0": 1.555, "ωB97M-V": 1.561, "Hartree–Fock": 1.639, "MP2": 1.548, "CCSD(T)": 1.557, "ZBL": 1.833, "Kr–C": 1.709, "Molière": 1.754}, "formulas'_errors_in_%_of_r²SCAN's_distance": {"ZBL": 18.8, "Kr–C": 10.7, "Molière": 13.6}, "of_the_methods_but_Hartree–Fock": {"spread_in_%_of_r²SCAN's_distance": 3.1, "against_ZBL": "all stop the atoms closer together"}}, {"energy_eV": 30, "distance_Å": {"r²SCAN": 1.327, "LDA": 1.313, "PBE0": 1.333, "ωB97M-V": 1.336, "Hartree–Fock": 1.371, "MP2": 1.332, "CCSD(T)": 1.335, "ZBL": 1.482, "Kr–C": 1.419, "Molière": 1.48}, "formulas'_errors_in_%_of_r²SCAN's_distance": {"ZBL": 11.7, "Kr–C": 7.0, "Molière": 11.5}, "of_the_methods_but_Hartree–Fock": {"spread_in_%_of_r²SCAN's_distance": 1.8, "against_ZBL": "all stop the atoms closer together"}}, {"energy_eV": 100, "distance_Å": {"r²SCAN": 1.067, "LDA": 1.061, "PBE0": 1.069, "ωB97M-V": 1.07, "Hartree–Fock": 1.082, "MP2": 1.068, "CCSD(T)": 1.071, "ZBL": 1.146, "Kr–C": 1.118, "Molière": 1.189}, "formulas'_errors_in_%_of_r²SCAN's_distance": {"ZBL": 7.4, "Kr–C": 4.7, "Molière": 11.4}, "of_the_methods_but_Hartree–Fock": {"spread_in_%_of_r²SCAN's_distance": 0.8, "against_ZBL": "all stop the atoms closer together"}}, {"energy_eV": 300, "distance_Å": {"r²SCAN": 0.83, "LDA": 0.828, "PBE0": 0.83, "ωB97M-V": 0.831, "Hartree–Fock": 0.833, "ZBL": 0.88, "Kr–C": 0.864, "Molière": 0.935}, "formulas'_errors_in_%_of_r²SCAN's_distance": {"ZBL": 6.0, "Kr–C": 4.1, "Molière": 12.6}, "of_the_methods_but_Hartree–Fock": {"spread_in_%_of_r²SCAN's_distance": 0.4, "against_ZBL": "all stop the atoms closer together"}}, {"energy_eV": 1000, "distance_Å": {"r²SCAN": 0.61, "LDA": 0.609, "PBE0": 0.61, "ωB97M-V": 0.61, "Hartree–Fock": 0.61, "ZBL": 0.63, "Kr–C": 0.621, "Molière": 0.676}, "formulas'_errors_in_%_of_r²SCAN's_distance": {"ZBL": 3.3, "Kr–C": 1.8, "Molière": 10.8}, "of_the_methods_but_Hartree–Fock": {"spread_in_%_of_r²SCAN's_distance": 0.2, "against_ZBL": "all stop the atoms closer together"}}, {"energy_eV": 3000, "distance_Å": {"r²SCAN": 0.4388, "LDA": 0.4382, "PBE0": 0.4387, "ωB97M-V": 0.4389, "Hartree–Fock": 0.4391, "ZBL": 0.4415, "Kr–C": 0.4368, "Molière": 0.4649}, "formulas'_errors_in_%_of_r²SCAN's_distance": {"ZBL": 0.6, "Kr–C": -0.5, "Molière": 6.0}, "of_the_methods_but_Hartree–Fock": {"spread_in_%_of_r²SCAN's_distance": 0.2, "against_ZBL": "all stop the atoms closer together"}}]}, "momentum_transfer_cross_section": {"about": "The classical scattering integral of 1 − cos θ over the impact area, at that energy in the centre-of-mass frame, by our own quadrature. A calculated curve counts only where it's positive, so the pair's attraction is left out. The nuclear stopping is the energy that the moving atom loses to one at rest, integrated over the impact area, and so is that area times half its loss in a head-on collision. It's for the elements' mean masses, and leaves out electronic stopping.", "values": [{"energy_eV": 100, "area_Å²": {"r²SCAN": 4.14, "LDA": 4.09, "PBE0": 4.15, "ωB97M-V": 4.17, "MP2": 4.15, "CCSD(T)": 4.17, "ZBL": 4.82, "Kr–C": 4.55, "Molière": 5.07}, "formulas'_errors_in_%_of_r²SCAN's_area": {"ZBL": 16.4, "Kr–C": 10.0, "Molière": 22.6}, "nuclear_stopping": {"Ni on Ag": {"energy_in_the_laboratory_eV": 154, "eV_Å²": {"r²SCAN": 291.0, "ZBL": 339.0}}, "Ag on Ni": {"energy_in_the_laboratory_eV": 284, "eV_Å²": {"r²SCAN": 536.0, "ZBL": 624.0}}}}, {"energy_eV": 300, "area_Å²": {"r²SCAN": 2.59, "LDA": 2.58, "PBE0": 2.6, "ωB97M-V": 2.6, "ZBL": 2.91, "Kr–C": 2.8, "Molière": 3.24}, "formulas'_errors_in_%_of_r²SCAN's_area": {"ZBL": 12.2, "Kr–C": 8.1, "Molière": 25.0}, "nuclear_stopping": {"Ni on Ag": {"energy_in_the_laboratory_eV": 463, "eV_Å²": {"r²SCAN": 549.0, "ZBL": 615.0}}, "Ag on Ni": {"energy_in_the_laboratory_eV": 851, "eV_Å²": {"r²SCAN": 1010.0, "ZBL": 1130.0}}}}, {"energy_eV": 1000, "area_Å²": {"r²SCAN": 1.42, "LDA": 1.42, "PBE0": 1.42, "ωB97M-V": 1.42, "ZBL": 1.55, "Kr–C": 1.5, "Molière": 1.78}, "formulas'_errors_in_%_of_r²SCAN's_area": {"ZBL": 9.1, "Kr–C": 5.9, "Molière": 25.6}, "nuclear_stopping": {"Ni on Ag": {"energy_in_the_laboratory_eV": 1544, "eV_Å²": {"r²SCAN": 1000.0, "ZBL": 1090.0}}, "Ag on Ni": {"energy_in_the_laboratory_eV": 2838, "eV_Å²": {"r²SCAN": 1840.0, "ZBL": 2010.0}}}}, {"energy_eV": 3000, "area_Å²": {"r²SCAN": 0.776, "LDA": 0.774, "PBE0": 0.776, "ωB97M-V": 0.776, "ZBL": 0.796, "Kr–C": 0.778, "Molière": 0.906}, "formulas'_errors_in_%_of_r²SCAN's_area": {"ZBL": 2.5, "Kr–C": 0.2, "Molière": 16.7}, "nuclear_stopping": {"Ni on Ag": {"energy_in_the_laboratory_eV": 4632, "eV_Å²": {"r²SCAN": 1640.0, "ZBL": 1680.0}}, "Ag on Ni": {"energy_in_the_laboratory_eV": 8513, "eV_Å²": {"r²SCAN": 3020.0, "ZBL": 3090.0}}}}]}, "electronic_states": {"about": "In r²SCAN. The screening is the energy as a share of the bare nuclei's repulsion. The spin is the excess of electrons with one spin over those with the other, or 2S. Where S² is well over S(S + 1), the determinant mixes several spin states, and its spin needn't be the true ground state's. Other methods' spins are given where their lowest configuration's differs. A dipole is positive if the second atom's end is. The next configuration's energy is over the lowest's, and is given only where one that was run lies within 1 eV. It has to differ in its numbers of σ, π, δ or φ electrons, or of doubly filled orbitals.", "values": [{"distance_Å": 0.3, "screening": 0.132, "electrons": "30 σ, 32 π, 12 δ, 1 φ", "spin": 1, "S²": 0.75, "highest_filled_level_eV": -5.64, "dipole_D": 0.73, "starts_tried": 7}, {"distance_Å": 0.35, "screening": 0.103, "electrons": "30 σ, 33 π, 12 δ", "spin": 1, "S²": 0.76, "highest_filled_level_eV": -3.5, "dipole_D": 0.27, "starts_tried": 10}, {"distance_Å": 0.4, "screening": 0.0819, "electrons": "29 σ, 34 π, 12 δ", "spin": 3, "S²": 3.76, "highest_filled_level_eV": -5.23, "dipole_D": 0.79, "spin_in_other_methods": {"LDA": 1, "ωB97M-V": 1}, "next_configuration_eV": 0.21, "starts_tried": 14}, {"distance_Å": 0.45, "screening": 0.0663, "electrons": "30 σ, 33 π, 12 δ", "spin": 1, "S²": 0.82, "highest_filled_level_eV": -5.13, "dipole_D": 2.27, "spin_in_other_methods": {"Hartree–Fock": 3}, "next_configuration_eV": 0.01, "starts_tried": 14}, {"distance_Å": 0.5, "screening": 0.0537, "electrons": "31 σ, 32 π, 12 δ", "spin": 1, "S²": 0.76, "highest_filled_level_eV": -5.39, "dipole_D": 1.89, "starts_tried": 11}, {"distance_Å": 0.6, "screening": 0.0336, "electrons": "31 σ, 32 π, 12 δ", "spin": 1, "S²": 0.76, "highest_filled_level_eV": -5.17, "dipole_D": 1.61, "starts_tried": 8}, {"distance_Å": 0.7, "screening": 0.0217, "electrons": "31 σ, 32 π, 12 δ", "spin": 1, "S²": 0.77, "highest_filled_level_eV": -5.18, "dipole_D": 1.76, "starts_tried": 7}, {"distance_Å": 0.8, "screening": 0.0147, "electrons": "31 σ, 32 π, 12 δ", "spin": 1, "S²": 0.77, "highest_filled_level_eV": -5.14, "dipole_D": 1.97, "starts_tried": 11}, {"distance_Å": 0.9, "screening": 0.0102, "electrons": "31 σ, 32 π, 12 δ", "spin": 1, "S²": 0.8, "highest_filled_level_eV": -4.9, "dipole_D": 2.09, "starts_tried": 13}, {"distance_Å": 1.0, "screening": 0.00717, "electrons": "31 σ, 32 π, 12 δ", "spin": 1, "S²": 0.86, "highest_filled_level_eV": -4.56, "dipole_D": 2.0, "next_configuration_eV": 0.6, "starts_tried": 13}, {"distance_Å": 1.1, "screening": 0.005, "electrons": "31 σ, 32 π, 12 δ", "spin": 1, "S²": 0.77, "highest_filled_level_eV": -4.26, "dipole_D": 1.47, "next_configuration_eV": 0.47, "starts_tried": 14}, {"distance_Å": 1.2, "screening": 0.00344, "electrons": "31 σ, 32 π, 12 δ", "spin": 1, "S²": 0.76, "highest_filled_level_eV": -4.1, "dipole_D": 0.66, "next_configuration_eV": 0.74, "starts_tried": 14}, {"distance_Å": 1.3, "screening": 0.00234, "electrons": "31 σ, 32 π, 12 δ", "spin": 1, "S²": 0.76, "highest_filled_level_eV": -4.01, "dipole_D": 0.09, "spin_in_other_methods": {"Hartree–Fock": 3}, "next_configuration_eV": 0.89, "starts_tried": 14}, {"distance_Å": 1.4, "screening": 0.00155, "electrons": "31 σ, 32 π, 12 δ", "spin": 1, "S²": 0.76, "highest_filled_level_eV": -4.06, "dipole_D": -0.11, "spin_in_other_methods": {"Hartree–Fock": 3}, "next_configuration_eV": 0.63, "starts_tried": 14}, {"distance_Å": 1.5, "screening": 0.001, "electrons": "31 σ, 32 π, 12 δ", "spin": 1, "S²": 0.75, "highest_filled_level_eV": -3.98, "dipole_D": -0.13, "spin_in_other_methods": {"Hartree–Fock": 3}, "next_configuration_eV": 0.45, "starts_tried": 14}, {"distance_Å": 1.6, "screening": 0.000612, "electrons": "31 σ, 32 π, 12 δ", "spin": 1, "S²": 0.75, "highest_filled_level_eV": -3.92, "dipole_D": -0.12, "spin_in_other_methods": {"Hartree–Fock": 3}, "next_configuration_eV": 0.33, "starts_tried": 18}, {"distance_Å": 1.8, "screening": 0.000148, "electrons": "31 σ, 32 π, 12 δ", "spin": 1, "S²": 0.75, "highest_filled_level_eV": -3.56, "dipole_D": -0.14, "spin_in_other_methods": {"Hartree–Fock": 3}, "next_configuration_eV": 0.15, "starts_tried": 21}, {"distance_Å": 2.0, "screening": -7.87e-05, "electrons": "32 σ, 32 π, 11 δ", "spin": 1, "S²": 0.8, "highest_filled_level_eV": -3.8, "dipole_D": 0.08, "spin_in_other_methods": {"Hartree–Fock": 3}, "next_configuration_eV": 0.04, "starts_tried": 20}, {"distance_Å": 2.2, "screening": -0.000188, "electrons": "32 σ, 32 π, 11 δ", "spin": 1, "S²": 0.81, "highest_filled_level_eV": -3.81, "dipole_D": 0.22, "spin_in_other_methods": {"Hartree–Fock": 3}, "next_configuration_eV": 0.13, "starts_tried": 19}]}, "convergence_with_the_basis": [{"distance_Å": 0.45, "r²SCAN_eV": {"double_zeta": 2835.4, "triple_zeta": 2791.1, "quadruple_zeta": 2783.4}, "triple_over_quadruple_in_%": 0.3}, {"distance_Å": 0.8, "r²SCAN_eV": {"double_zeta": 354.4, "triple_zeta": 348.0, "quadruple_zeta": 347.0}, "triple_over_quadruple_in_%": 0.3}, {"distance_Å": 1.3, "r²SCAN_eV": {"double_zeta": 34.59, "triple_zeta": 34.08, "quadruple_zeta": 33.99}, "triple_over_quadruple_in_%": 0.2}, {"distance_Å": 1.8, "r²SCAN_eV": {"double_zeta": 1.595, "triple_zeta": 1.556, "quadruple_zeta": 1.547}, "triple_over_quadruple_in_%": 0.6}], "against_VASP": {"about": "How close VASP's PAW files can come. These are other runs than those above: r²SCAN without spin and with Fermi smearing of 0.3 eV, for the pair and its atoms, so that both codes treat spin and occupations alike. The values are free energies. VASP had its PBE-made files, a cubic box of 11 Å and the stated cutoff. Its error is against PySCF with all electrons, and includes those of its frozen cores, its overlapping spheres, its cutoff and its box, and that of PySCF's basis. The box's reached 3.5% in tests with Cs, at 3 eV. VASP's error is given as a percentage only where the all-electron repulsion is over 3 eV. A null is a run that didn't converge or finish, as VASP's may not where its spheres overlap far.", "values": [{"distance_Å": 1.0, "all_electrons_eV": 135.5, "VASP_eV": {"Ni and Ag at 400 eV": 33.84, "Ni_pv and Ag_pv at 400 eV": 122.0, "Ni_sv_GW and Ag_sv_GW at 900 eV": 161.5}, "error_in_%": {"Ni and Ag at 400 eV": -75.0, "Ni_pv and Ag_pv at 400 eV": -10.0, "Ni_sv_GW and Ag_sv_GW at 900 eV": 19.2}}, {"distance_Å": 1.1, "all_electrons_eV": 85.66, "VASP_eV": {"Ni and Ag at 400 eV": 23.8, "Ni_pv and Ag_pv at 400 eV": 74.15, "Ni_sv_GW and Ag_sv_GW at 900 eV": 93.22}, "error_in_%": {"Ni and Ag at 400 eV": -72.2, "Ni_pv and Ag_pv at 400 eV": -13.4, "Ni_sv_GW and Ag_sv_GW at 900 eV": 8.8}}, {"distance_Å": 1.2, "all_electrons_eV": 53.93, "VASP_eV": {"Ni and Ag at 400 eV": 19.05, "Ni_pv and Ag_pv at 400 eV": 47.66, "Ni_sv_GW and Ag_sv_GW at 900 eV": 56.02}, "error_in_%": {"Ni and Ag at 400 eV": -64.7, "Ni_pv and Ag_pv at 400 eV": -11.6, "Ni_sv_GW and Ag_sv_GW at 900 eV": 3.9}}, {"distance_Å": 1.3, "all_electrons_eV": 33.66, "VASP_eV": {"Ni and Ag at 400 eV": 15.63, "Ni_pv and Ag_pv at 400 eV": 31.51, "Ni_sv_GW and Ag_sv_GW at 900 eV": 34.32}, "error_in_%": {"Ni and Ag at 400 eV": -53.6, "Ni_pv and Ag_pv at 400 eV": -6.4, "Ni_sv_GW and Ag_sv_GW at 900 eV": 2.0}}, {"distance_Å": 1.4, "all_electrons_eV": 20.69, "VASP_eV": {"Ni and Ag at 400 eV": 12.24, "Ni_pv and Ag_pv at 400 eV": 20.61, "Ni_sv_GW and Ag_sv_GW at 900 eV": 20.95}, "error_in_%": {"Ni and Ag at 400 eV": -40.8, "Ni_pv and Ag_pv at 400 eV": -0.4, "Ni_sv_GW and Ag_sv_GW at 900 eV": 1.2}}, {"distance_Å": 1.5, "all_electrons_eV": 12.36, "VASP_eV": {"Ni and Ag at 400 eV": 8.822, "Ni_pv and Ag_pv at 400 eV": 12.83, "Ni_sv_GW and Ag_sv_GW at 900 eV": 12.5}, "error_in_%": {"Ni and Ag at 400 eV": -28.6, "Ni_pv and Ag_pv at 400 eV": 3.7, "Ni_sv_GW and Ag_sv_GW at 900 eV": 1.1}}, {"distance_Å": 1.6, "all_electrons_eV": 6.983, "VASP_eV": {"Ni and Ag at 400 eV": 5.672, "Ni_pv and Ag_pv at 400 eV": 7.353, "Ni_sv_GW and Ag_sv_GW at 900 eV": 7.072}, "error_in_%": {"Ni and Ag at 400 eV": -18.8, "Ni_pv and Ag_pv at 400 eV": 5.3, "Ni_sv_GW and Ag_sv_GW at 900 eV": 1.3}}, {"distance_Å": 1.8, "all_electrons_eV": 1.246, "VASP_eV": {"Ni and Ag at 400 eV": 1.127, "Ni_pv and Ag_pv at 400 eV": 1.343, "Ni_sv_GW and Ag_sv_GW at 900 eV": 1.284}}, {"distance_Å": 2.0, "all_electrons_eV": -1.059, "VASP_eV": {"Ni and Ag at 400 eV": -1.053, "Ni_pv and Ag_pv at 400 eV": -1.032, "Ni_sv_GW and Ag_sv_GW at 900 eV": -1.041}}, {"distance_Å": 2.2, "all_electrons_eV": -1.848, "VASP_eV": {"Ni and Ag at 400 eV": -1.829, "Ni_pv and Ag_pv at 400 eV": -1.831, "Ni_sv_GW and Ag_sv_GW at 900 eV": -1.834}}]}, "notes_on_the_results": {"doubts": ["The free Ni atom was run several times, for different pairs, and ended in determinants within 0.001 eV of each other, which differ in how its open shell is filled. Their highest filled levels run from -5.02 to -4.99 eV, so that level is unsure by 0.6%.", "CCSD(T) isn't given at 2 Å, where it probably missed its lowest state.", "At 1.3 Å a coupled-cluster amplitude is over 0.25, so one determinant describes the pair poorly, and MP2 and CCSD(T) are less sure there."]}, "run_times": ["a free atom's levels in PySCF, in r²SCAN and then Hartree–Fock, to choose its frozen core, 2 runs (1 atoms): 4 to 14 s each on 16 vCPUs (AMD EPYC).", "all-electron runs of a free atom in PySCF: a search of its configurations in r²SCAN, and then LDA, PBE0, ωB97M-V, Hartree–Fock, MP2 and CCSD(T), 2 runs (1 atoms): 29 to 80 s each on 16 vCPUs (AMD EPYC).", "all-electron runs of the pair at each distance in PySCF: a search of its configurations in r²SCAN, and then LDA, PBE0, ωB97M-V, Hartree–Fock, MP2 and CCSD(T) (2 atoms): 3,395 s on 32 vCPUs (AMD EPYC).", "a search of the pair's configurations, in all-electron Hartree–Fock in PySCF (2 atoms): 2,227 s on 16 vCPUs (AMD EPYC).", "all-electron runs of a free atom in PySCF, from each high-spin filling of its s and d orbitals: r²SCAN, LDA, PBE0, ωB97M-V, Hartree–Fock, MP2 and CCSD(T), 2 runs (1 atoms): 32 to 100 s each on 16 vCPUs (AMD EPYC, Intel Xeon).", "all-electron r²SCAN single points without spin in PySCF, of the pair and its atoms (2 atoms): 158 s on 16 vCPUs (AMD EPYC)."]}